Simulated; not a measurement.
{"formula": "Ta2CoAs", "space_group": "P2_1/m", "property": "magnetocrystalline anisotropy and orbital moments", "method": {"name": "r²SCAN with spin–orbit coupling, in the projected form, by second variation, summed by tetrahedra", "program": "dft", "known_error": "On 20 ferromagnetic metals in our tests, given their measured structures and orders, it had the measured easy direction for 16 and the anisotropy constant within a factor of two for 10, but another order can reverse its sign. r²SCAN has no unique form for spins that can tilt. On 60 random magnets with small cells, in the DFT code but with smearing, older PAW data and coarser k-meshes, the spin–orbit part in its multicollinear form, which we trust less, differed from the projected form's by a median of 21%, and had the other sign for 6. In the projected form, second variation came within 10% of self-consistent runs for 56 of the 58 of those that had both."}, "notes": ["With so heavy an element, second variation can be a third off a self-consistent result.", "The anisotropy is for 0 K, and includes the dipolar energy. We haven't tested the orbital moments against measurements.", "An element's sites are numbered as they come in the structure.", "The remaining notes are on the crystal's structure and ground state.", "r²SCAN puts the magnetic metals Cr, Fe and Co too low in energy beside many of their compounds, so one that has been made can seem unstable, most of all where that element is among its competing phases.", "r²SCAN can give a metal moments that are too large, or that the real one lacks, and can choose the wrong order."], "structure": {"cell": {"a": 5.042, "b": 3.587, "c": 7.155, "beta": 109.93}, "sites": [["Ta", "2e", 0.2062, 0.25, 0.418], ["Ta", "2e", 0.7415, 0.25, 0.9352], ["Co", "2e", 0.1357, 0.25, 0.795], ["As", "2e", 0.6293, 0.25, 0.2882]], "relaxed_in": "r²SCAN", "starting_structure": "a calculated one from the Alexandria database"}, "values": {"anisotropy_constant_MJ_per_m3": 0.082, "anisotropy_energy_meV_per_magnetic_atom": 0.031, "easy_axis": "[−0.09 0 1]", "hard_axis": "[1 0 0.28]", "direction_is_clear_of_the_k_point_error": true, "spin_magnetisation_T": 0.14, "orbital_moments_μB": {"spins along [−0.09 0 1]": {"Ta2": -0.024, "Co": 0.057}, "spins along b": {"Ta2": -0.017, "Co": 0.066}}}, "ground_state": {"method": "r²SCAN", "program": "dft", "energy_above_hull_meV_per_atom": 47, "magnetic_order": "ferromagnetic"}, "notes_on_the_results": {"notes": ["Spin–orbit coupling is added to the collinear state by second variation. In r²SCAN the spin moments within atomic spheres are Ta2 0.03, Co 0.69 μB.", "The easiest direction is [−0.09 0 1]. Spins along b cost 0.0312 meV per magnetic atom more, and along [1 0 0.28], the hardest, 0.0398. The barrier between the first two is K = 0.082 MJ/m³, to within about 0.041 from the k-points and how they are summed.", "In meV per magnetic atom, the energy along b less that along [−0.09 0 1] is made of +0.0326 from spin–orbit coupling in second variation with smearing, −0.0010 from removing the smearing and −0.0004 from the dipolar fields between the atoms (without a sample's shape). Half the change in each element's spin–orbit energy is Ta +0.0504, Co −0.0227, As +0.0019. That splits what two elements cause together equally between them, and would add up to the first part if second order were exact.", "Orbital moments are means over a site's atoms, projected on orthogonalised (Löwdin) atomic orbitals, in second variation, and positive where parallel to the atom's spin.", "The anisotropy field 2|K|/M would be 1.48 T and the hardness 2.30, but no field, magnetic hardness or energy product is given as a value where μ₀M is under 0.2 T.", "The dipolar part is summed over the spin density of the run without spin–orbit coupling. It leaves out each atom's field on itself, taking an atom to be all the points that lie nearest to it.", "In its projected form, r²SCAN sees the spin density only along the direction that is being tested, so a tilt of the spins away from that direction has no exchange field.", "The finest k-mesh has 8,748 points. The directions' energies are summed on it by tetrahedra, which have no smearing but converge more slowly with the k-mesh. The density, the spin and orbital moments and the elements' shares have a Gaussian smearing of 0.1 eV. The PAW data and the cutoff, of 561 eV, are the defaults of the DFT code."]}, "run_times": {"this_property": ["r²SCAN single point (8 atoms, 324 k-points, spin-polarised): 33 s on 8 vCPUs (Intel Xeon).", "NumPy and SciPy, dipolar sum over the spin density: 3 s on 8 vCPUs (Intel Xeon).", "r²SCAN single point with force-theorem magnetic anisotropy, continued from the converged state, 2 runs (8 atoms, 324 k-points, spin-polarised): 7.3 min (2,592-point k-mesh for the non-self-consistent bands) and 16 min (8,748-point k-mesh for the non-self-consistent bands) on 8 vCPUs (Intel Xeon).", "Together these used 3.1 vCPU-hours."]}}